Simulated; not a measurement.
{"material": "HfO2 with Gd on 6.25% of the cation sites and compensating vacancies on 1.56% of the O sites, as a (001) film at +3% biaxial strain", "series": ["Fluorite oxides with 2 Gd on cation sites and 1 anion vacancy, in a cell of 32 formula units, as a (001) film at +3% strain: the host changes", "HfO2 with 2 X on cation sites and 1 anion vacancy, in a cell of 32 formula units, as a (001) film at +3% strain: the element X changes", "HfO2 with 2 Gd on cation sites and 1 anion vacancy, in a cell of 32 formula units, as a (001) film: the strain changes"], "method": "Plane-wave PAW DFT in our DFT code, with static nuclei, in a neutral periodic cell of 32 formula units, Hf30Gd2O63. Structures were searched with the learned potential PET-MAD, which also proposed the steps, and relaxed on r²SCAN+rVV10's forces at the k-point (¼, ¼, ¼). Values in r²SCAN, PBEsol and LDA are each relaxed again in that functional, on its own lattice, and HSE06's are single points on the r²SCAN+rVV10 structures. Energies, gaps and charges are taken on four k-points that include Γ, after a search for lower electronic states, which also tries spin in the main method, and in the others if the gap is narrow. A gap is between the last filled and the first empty level there, a defect's included. The smooth cutoff is centred at 570 eV, or 510 eV in HSE06. The film is a bulk cell with no surfaces, whose plane is held at this strain from the same composition's stress-free polar phase (positive is tensile). It can stretch and shear out of that plane. The polar phase's long axis is a, its polar and spacer layers alternate along b, and its polar axis is c. Space groups are those of the pure oxides. The starting state was tested for a plateau by relaxing its atoms further, towards 0.001 eV/Å, and then its cell if they moved, and any fall of over 0.5 meV per formula unit was kept. The reversed states and any minimum on a route weren't tested so. The cations are in one fixed quasi-random arrangement. The 4f shell of Gd is held in the core. Coordinations are Hoppe's effective ones, with their weighted bond lengths. The dopants' and vacancies' sites aren't searched again in the reversed state, so it can differ in energy. Uniform reversal is a climbing elastic band on which the rows of anions along c are held in step, as is the ions' net shift along a and b. The atoms are otherwise free. A barrier is its top over the starting state. That top wasn't tested for a second unstable direction, so a lower way may lie beside it. The polarisation is half the charge that a reversal moves along c, by Berry phases. Those phases, and the images' and the reversed state's energies, are at (¼, ¼, ¼). The steepest slope is the field along c at which the band's own path would run downhill throughout. Nothing is relaxed in a field, so it only estimates the intrinsic coercive field. Real films switch by nuclei and moving walls, at lower fields. The free path holds no atoms, and its barrier depends on the cell's size. It was searched with PET-MAD, on which its way between the saddles rests. The other methods have only the saddle that is highest in the main one.", "known_errors": ["The checks against measurements give mean differences, for r²SCAN+rVV10 unless another method is named. Our marks were set beforehand. A value's is in brackets, and changes between compositions or stresses have to be within 50% of their size, with 80% going the right way.", "The polarisation by the tetragonal route, against spontaneous ones inferred from Y-doped HfO2 films: 12% off on 3 values (mark 20%). This met our marks.", "That polarisation, against √3 times the remanent one of (111) HfO2 films with Ce, Y or Zr: 2.1 times as large on 5 values (mark 20%); the changes are 46% off; 2 of 2 go the right way. This missed our marks. A remanent value counts only the part of a film that is polar and switches.", "The steepest slope of a uniform reversal's energy against its polarisation, on the route where it's least, against the coercive fields along c of (111) HfO2 films with Ce, Y or Zr: 7.7 times as large on 5 values (mark 50%). This missed our marks. Films switch by nuclei and moving walls.", "Barriers have no measured values. Other dopants weren't checked, nor the effects of vacancies or strain.", "VASP's r²SCAN+rVV10 differs by 4% on 22 barriers (of 74 meV per formula unit on average).", "In undoped crystals, on 24 barriers (of 106 meV per formula unit on average), the differences from the RPA are 5% for r²SCAN+rVV10, 7% for r²SCAN, 5% for PBEsol, 9% for LDA and 12% for HSE06.", "The free path is searched twice, the second time harder, and the lower sound one is kept. ", "Our DFT code warns that the Berry phases' mesh is coarse, but 2×2×4 k-points changed 15 polarisations by 0.3% at most.", "Another quasi-random arrangement of the dopants changed 48 uniform barriers by 11% on average, and 37 meV per formula unit at most."], "doubts": ["Some of these results are doubtful; see the notes after them."], "starting_state": {"r²SCAN+rVV10": {"a_b_c_A": [5.408, 5.187, 4.997], "angles_deg": [89.7, 90.3, 90.0], "volume_per_cation_site_A3": 35.05, "by_element": {"Gd": {"coordination": 6.4, "bond_A": 2.318, "bader_charge_e": 2.21}, "Hf": {"coordination": 6.3, "bond_A": 2.138, "bader_charge_e": 2.73}, "O": {"coordination": 3.2, "bond_A": 2.145, "bader_charge_e": -1.37}}, "mean_anion_shifts_from_fluorite_A": {"tetragonal_along_a": 0.389, "polar_along_c": 0.231, "antipolar_along_c": 0.258}, "mean_stress_in_the_plane_GPa": 11.0}, "gap_eV": {"r²SCAN+rVV10": 3.84, "HSE06": 4.96}}, "uniform_reversal": {"by the tetragonal structure": {"motion": "The threefold oxygens go back through their fluorite sites, and the same layers end polar.", "barrier_meV_per_formula_unit": null, "polarisation_uC_per_cm2": {"r²SCAN+rVV10": 37.0, "PBEsol": 37.5, "LDA": 42.4}, "reversed_state's_energy_meV_per_formula_unit": {"r²SCAN+rVV10": 20.2, "PBEsol": 17.7, "LDA": 18.0}, "no_field": "The r²SCAN+rVV10 band left this route.", "r²SCAN+rVV10": {"band": "It began as a straight one by the undistorted tetragonal structure, since a band by way of the relaxed tetragonal minimum was higher.", "note": "A structure on the way lies below both polar states, so they're only metastable against it.", "anions'_mean_travel_against_the_cations_A": 0.455, "effective_charge_of_an_anion_over_that_travel_e": -1.81, "images": {"charge_switched_uC_per_cm2": [0.0, 5.9, 12.3, 19.5, 26.5, 32.5, 38.2, 36.9, 36.8, 37.3, 38.0, 38.9, 37.2, 36.7, 38.2, 39.4, 39.0, 37.7, 41.3, 48.3, 56.4, 64.2, 69.8, 73.9], "energy_meV_per_formula_unit": [0.0, 3.1, 1.9, -9.6, -30.4, -54.0, -59.3, -34.7, -4.0, 22.9, 31.9, 26.0, 30.7, 34.8, 27.1, -3.2, -39.6, -56.4, -38.9, -6.6, 16.5, 24.4, 23.5, 20.2], "largest_force_left_eV_per_A": 0.08}}, "top": {"r²SCAN+rVV10": {"a_b_c_A": [5.408, 5.187, 5.06], "angles_deg": [90.7, 94.3, 90.0], "volume_per_cation_site_A3": 35.38, "by_element": {"Gd": {"coordination": 6.4, "bond_A": 2.307, "bader_charge_e": 2.21}, "Hf": {"coordination": 5.8, "bond_A": 2.102, "bader_charge_e": 2.72}, "O": {"coordination": 3.0, "bond_A": 2.112, "bader_charge_e": -1.37}}, "mean_anion_shifts_from_fluorite_A": {"tetragonal_along_a": 0.392, "polar_along_c": 0.003, "antipolar_along_c": -0.086}, "mean_stress_in_the_plane_GPa": 4.9}, "gap_eV": {"r²SCAN+rVV10": 4.32, "HSE06": 5.46}}}, "with the layers changing roles": {"motion": "The spacer layers turn polar as the polar ones turn into spacers. Halfway is the Pbcn structure, or the tetragonal one where the antipolar shift vanishes.", "no_band_to_a_reversed_state": "In r²SCAN+rVV10 the reversed state relaxed to a structure nearer to the monoclinic phase. It ended 0.09 Å rms from the pure monoclinic phase, with 0 atoms over 0.7 Å from its sites, and 7% of the way to the polar phase."}, "across the cation planes": {"motion": "The threefold oxygens go on through a plane of cations, by the Pbcm structure. That moves charge the opposite way to the other two routes.", "barrier_meV_per_formula_unit": {"r²SCAN+rVV10": 169.7, "PBEsol": 169.3, "LDA": 153.0, "HSE06": 207.8}, "polarisation_uC_per_cm2": {"r²SCAN+rVV10": 72.9, "PBEsol": 72.7, "LDA": 69.3}, "steepest_slope_as_a_field_there_and_back_MV_per_cm": {"r²SCAN+rVV10": [16.9, 16.3], "PBEsol": [16.9, 16.4], "LDA": [16.6, 15.9]}, "reversed_state's_energy_meV_per_formula_unit": {"r²SCAN+rVV10": 5.5, "PBEsol": 5.0, "LDA": 4.6}, "r²SCAN+rVV10": {"anions'_mean_travel_against_the_cations_A": 0.768, "effective_charge_of_an_anion_over_that_travel_e": -2.11, "images": {"charge_switched_uC_per_cm2": [0.0, 8.8, 19.8, 34.1, 52.3, 72.7, 93.2, 111.7, 126.3, 137.2, 145.7], "energy_meV_per_formula_unit": [0.0, 9.9, 46.3, 96.5, 147.2, 169.5, 148.0, 97.5, 45.9, 14.2, 5.5], "largest_force_left_eV_per_A": 0.07}}, "top": {"r²SCAN+rVV10": {"a_b_c_A": [5.408, 5.187, 4.816], "angles_deg": [90.8, 89.9, 90.0], "volume_per_cation_site_A3": 33.78, "by_element": {"Gd": {"coordination": 6.6, "bond_A": 2.344, "bader_charge_e": 2.2}, "Hf": {"coordination": 6.4, "bond_A": 2.154, "bader_charge_e": 2.72}, "O": {"coordination": 3.2, "bond_A": 2.152, "bader_charge_e": -1.36}}, "mean_anion_shifts_from_fluorite_A": {"tetragonal_along_a": 0.357, "polar_along_c": 0.593, "antipolar_along_c": 0.592}, "mean_stress_in_the_plane_GPa": 13.2}, "gap_eV": {"r²SCAN+rVV10": 3.4, "HSE06": 4.51}}}}, "lowest_free_path_found": {"search": "PET-MAD relaxed 8 paths, towards 2 reversed states. The one that was kept, by its r²SCAN+rVV10 top, began as the route by the tetragonal structure, taken as a moving front. It has 1 high summit in PET-MAD, of which r²SCAN+rVV10 refined 1.", "barrier_meV_per_formula_unit": {"r²SCAN+rVV10": 23.2, "PBEsol": 19.9, "LDA": 25.2, "HSE06": 19.0}, "note": "Its rows of oxygen are in step at its top, as at a saddle of uniform reversal, though a single atom can lead the motion there. That top is lower than the bands above found.", "PET-MAD": {"deepest_well_on_the_way_under_both_polar_states_meV_per_formula_unit": 108}, "r²SCAN+rVV10": {"barrier_eV_per_cell": 0.74, "rows_of_oxygen_at_the_top": {"under a fifth of the way": 0, "on their way": 0, "over four fifths of the way": 8}}, "top": {"r²SCAN+rVV10": {"a_b_c_A": [5.408, 5.187, 5.015], "angles_deg": [90.5, 91.6, 90.0], "volume_per_cation_site_A3": 35.16, "by_element": {"Gd": {"coordination": 6.3, "bond_A": 2.288, "bader_charge_e": 2.2}, "Hf": {"coordination": 6.2, "bond_A": 2.131, "bader_charge_e": 2.73}, "O": {"coordination": 3.2, "bond_A": 2.139, "bader_charge_e": -1.37}}, "mean_anion_shifts_from_fluorite_A": {"tetragonal_along_a": 0.392, "polar_along_c": -0.2, "antipolar_along_c": -0.247}, "mean_stress_in_the_plane_GPa": 9.4}, "gap_eV": {"r²SCAN+rVV10": 3.83, "HSE06": 4.96}}}, "changes": {"from": "HfO2 with Gd on 6.25% of the cation sites and compensating vacancies on 1.56% of the O sites, as a (001) film at 0% biaxial strain", "the barrier to uniform reversal across the cation planes, in meV per formula unit": {"r²SCAN+rVV10": 7.8, "PBEsol": 6.8, "LDA": -7.4, "HSE06": 19.1, "methods_agree_on_the_sign": "no among these, but the polar phase isn't kept in r²SCAN"}, "the barrier on the lowest free path found, in meV per formula unit": {"r²SCAN+rVV10": -11.0, "PBEsol": -11.3, "LDA": -8.6, "HSE06": -15.7, "methods_agree_on_the_sign": "yes among these, but the polar phase isn't kept in r²SCAN", "note": "The other case's record lists a doubt on this. The two paths lead to different reversed states, by different routes, which the methods can rank differently. The two paths differ in kind, as only one has its rows in step at its top."}, "the polarisation that reverses by the tetragonal structure, in μC/cm²": {"r²SCAN+rVV10": -12.0, "PBEsol": -11.8, "LDA": -9.1, "methods_agree_on_the_sign": "yes among these, but the polar phase isn't kept in r²SCAN"}, "the polarisation that reverses across the cation planes, in μC/cm²": {"r²SCAN+rVV10": 5.9, "PBEsol": 5.7, "LDA": 2.5, "methods_agree_on_the_sign": "yes among these, but the polar phase isn't kept in r²SCAN"}}, "r²SCAN+rVV10_structure_at_the_top_across_the_cation_planes": {"cell_A": [[10.817, 0.0, 0.0], [0.0, 10.375, 0.0], [0.018, -0.131, 9.631]], "fractional_positions": {"Gd": "0.0099 0.0035 0.9749; 0.2387 0.5091 0.2193", "Hf": "0.0155 0.0072 0.4748; 0.9823 0.2433 0.2346; 0.9802 0.2419 0.7246; 0.0124 0.5101 0.9686; 0.0183 0.5106 0.4701; 0.9867 0.7405 0.2211; 0.9816 0.7363 0.7289; 0.2371 0.0156 0.2236; 0.2287 0.0008 0.7248; 0.2584 0.2350 0.9665; 0.2623 0.2372 0.4914; 0.2343 0.5072 0.7202; 0.2668 0.7420 0.9673; 0.2662 0.7431 0.4788; 0.5154 0.0096 0.9736; 0.5179 0.0072 0.4681; 0.4932 0.2434 0.2277; 0.4894 0.2284 0.7189; 0.5145 0.5169 0.9863; 0.5152 0.5131 0.4663; 0.4862 0.7474 0.2323; 0.4845 0.7414 0.7274; 0.7374 0.0133 0.2246; 0.7336 0.0073 0.7202; 0.7631 0.2393 0.9728; 0.7702 0.2476 0.4771; 0.7382 0.5141 0.2298; 0.7273 0.5058 0.7160; 0.7647 0.7384 0.9720; 0.7683 0.7421 0.4814", "O": "0.1342 0.1651 0.1039; 0.1292 0.1507 0.3511; 0.1205 0.1424 0.6004; 0.1262 0.1509 0.8421; 0.0479 0.4235 0.2344; 0.1929 0.4192 0.4720; 0.0580 0.4209 0.7224; 0.1874 0.4174 0.9689; 0.1247 0.6536 0.0963; 0.1238 0.6574 0.3532; 0.1257 0.6433 0.6008; 0.1259 0.6434 0.8480; 0.0614 0.9239 0.2251; 0.1953 0.9252 0.4871; 0.0566 0.9171 0.7239; 0.2089 0.9263 0.9624; 0.3764 0.1067 0.1011; 0.3718 0.1127 0.3490; 0.3797 0.0982 0.5982; 0.3790 0.1095 0.8498; 0.4266 0.3370 0.4243; 0.3110 0.3225 0.7054; 0.4142 0.3458 0.0450; 0.3842 0.6260 0.0978; 0.3843 0.6153 0.3516; 0.3756 0.6001 0.5986; 0.3739 0.5936 0.8503; 0.3127 0.8384 0.2356; 0.4454 0.8292 0.4791; 0.3050 0.8191 0.7240; 0.4472 0.8291 0.9586; 0.6239 0.1505 0.1005; 0.6292 0.1527 0.3505; 0.6252 0.1463 0.5964; 0.6201 0.1473 0.8504; 0.5608 0.4326 0.2325; 0.6922 0.4281 0.4807; 0.5524 0.4118 0.7125; 0.6803 0.4156 0.9727; 0.6270 0.6507 0.1003; 0.6311 0.6536 0.3505; 0.6232 0.6493 0.5993; 0.6215 0.6416 0.8485; 0.5574 0.9312 0.2291; 0.6948 0.9243 0.4750; 0.5571 0.9236 0.7206; 0.6946 0.9242 0.9726; 0.8661 0.1186 0.1051; 0.8778 0.0999 0.3514; 0.8761 0.0989 0.5986; 0.8616 0.1093 0.8448; 0.8062 0.3322 0.2476; 0.9482 0.3240 0.4774; 0.8035 0.3257 0.7087; 0.9361 0.3305 0.9646; 0.8734 0.5967 0.1000; 0.8767 0.6091 0.3509; 0.8756 0.6002 0.5994; 0.8679 0.5918 0.8468; 0.8126 0.8334 0.2190; 0.9425 0.8281 0.4843; 0.8043 0.8237 0.7276; 0.9445 0.8016 0.9673"}}, "notes_on_the_results": {"doubts": ["In r²SCAN, the polar phase relaxed to a structure nearer to the monoclinic phase. It ended 0.10 Å rms from the pure monoclinic phase, with 0 atoms over 0.7 Å from its sites, and 10% of the way to the tetragonal phase.", "In r²SCAN+rVV10 the band by the tetragonal structure falls into another phase, and has its top between two forms of that, so its top (35.2 meV per formula unit) isn't counted as this route's barrier, and nor are the other methods'.", "In PET-MAD the free path passes through a structure 108 meV per formula unit below both polar states. The barrier that is given counts from the start, and the climb out of that structure is larger."]}, "run_times": ["tighter r²SCAN+rVV10 relaxations of the phases in our DFT code, 6 runs (95 atoms): 61 to 98 s each on 8 vCPUs (AMD EPYC, AMD EPYC 9755).", "one route's r²SCAN+rVV10 relaxations and elastic bands in our DFT code, with starts and steps from PET-MAD, 4 runs (95 atoms): 477 to 3,291 s each on 8 vCPUs (AMD EPYC 9755, Intel Xeon 6975P-C).", "a search for paths with PET-MAD, and its r²SCAN+rVV10 saddles in our DFT code, 2 runs (95 atoms): 789 to 1,453 s each on 16 vCPUs (Intel Xeon 6975P-C).", "r²SCAN+rVV10 single points in our DFT code, with a search for lower electronic states and Bader charges (95 atoms): 2,250 s on 8 vCPUs (AMD EPYC 9755).", "the phases, bands and saddle relaxed again in r²SCAN, in our DFT code, with steps from PET-MAD (95 atoms): 620 s on 8 vCPUs (AMD EPYC 9755).", "tighter r²SCAN relaxations of the phases in our DFT code (95 atoms): 256 s on 8 vCPUs (AMD EPYC 9755).", "r²SCAN single points in our DFT code, with a search for lower electronic states (95 atoms): 534 s on 8 vCPUs (AMD EPYC 9755).", "the phases, bands and saddle relaxed again in PBEsol, in our DFT code, with steps from PET-MAD (95 atoms): 2,053 s on 8 vCPUs (AMD EPYC 9755).", "tighter PBEsol relaxations of the phases in our DFT code (95 atoms): 255 s on 8 vCPUs (AMD EPYC 9755).", "PBEsol single points in our DFT code, with a search for lower electronic states (95 atoms): 636 s on 8 vCPUs (AMD EPYC 9755).", "the phases, bands and saddle relaxed again in LDA, in our DFT code, with steps from PET-MAD (95 atoms): 2,764 s on 8 vCPUs (AMD EPYC 9755).", "tighter LDA relaxations of the phases in our DFT code (95 atoms): 260 s on 8 vCPUs (AMD EPYC 9755).", "LDA single points in our DFT code, with a search for lower electronic states (95 atoms): 601 s on 8 vCPUs (AMD EPYC 9755).", "HSE06 single points in our DFT code, with a search for lower electronic states, 2 runs (95 atoms): 15 to 76 s each on one H100.", "r²SCAN+rVV10 single points in our DFT code, with a search for lower electronic states and Berry phases (95 atoms): 2,802 s on 8 vCPUs (AMD EPYC 9755).", "PBEsol single points in our DFT code, with a search for lower electronic states and Berry phases (95 atoms): 1,577 s on 8 vCPUs (AMD EPYC 9755).", "LDA single points in our DFT code, with a search for lower electronic states and Berry phases (95 atoms): 1,592 s on 8 vCPUs (AMD EPYC 9755)."]}